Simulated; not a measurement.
{"formula": "CaBPO5", "space_group": "P3_121", "property": "phonon spectrum", "method": {"name": "harmonic phonons by finite displacements in r²SCAN", "program": "Our DFT code for the forces and phonopy 4.13 for the interpolation, with our own scripts for the force constants and sums", "known_error": "In our tests of r²SCAN, 11 of 136 crystals with a measured structure had an imaginary mode, and in 7 crystals whose lowest mode was at 20i to 73i cm⁻¹, VASP's lay within 9 cm⁻¹ of it."}, "notes": ["The force constants are from frozen waves at 4 distinct wavevectors, on a superlattice that is at least 13 Å across.", "The LO–TO splitting is from Born charges and ε∞ found by perturbation theory in our DFT code with r²SCAN.", "The optical frequencies at Γ are without the shift of the longitudinal modes.", "The zone's boundary is listed only where a wave doubles the cell.", "The dispersion's lines are in the reciprocal axes of the conventional cell, and run from Γ up to the wave that doubles the primitive cell. A point with * is interpolated, which is least sure for the lowest branches, and can make a real mode imaginary. At ζ = 0 the longitudinal modes have their shift for that direction.", "A negative frequency is an imaginary one.", "The remaining notes are on the crystal's structure and ground state.", "The gap in r²SCAN is typically 20 to 30% too narrow, by our tests."], "caution": "Some of these results are doubtful; see the notes after them.", "values": {"has_imaginary_modes": true, "most_imaginary_frequency_cm-1": -117, "most_imaginary_at": "Γ", "highest_frequency_cm-1": 1278, "optical_frequencies_at_gamma_cm-1": [-117, 61, 61, 101, 118, 118, 127, 137, 142, 142, 157, 182, 182, 228, 228, 239, 256, 256, 261, 269, 279, 279, 285, 285, 349, 375, 380, 380, 408, 408, 418, 467, 467, 515, 515, 516, 524, 551, 551, 553, 586, 586, 618, 652, 652, 676, 758, 758, 820, 869, 869, 897, 911, 911, 973, 973, 974, 1042, 1050, 1050, 1058, 1095, 1114, 1114, 1179, 1179, 1194, 1225, 1225], "highest_longitudinal_frequency_at_gamma_cm-1": 1278, "frequencies_at_zone_boundary_cm-1": {"M": [-104, 57, 85, 98, 107, 115, 123, 132, 132, 139, 139, 156, 159, 170, 181, 187, 199, 200, 220, 229, 236, 255, 280, 280, 282, 294, 310, 347, 361, 366, 377, 393, 407, 441, 465, 471, 515, 516, 516, 548, 551, 557, 561, 578, 584, 610, 656, 660, 678, 758, 766, 818, 877, 884, 889, 912, 928, 973, 986, 999, 1041, 1055, 1065, 1080, 1100, 1118, 1138, 1186, 1203, 1209, 1214, 1214], "L": [-32, 70, 78, 115, 118, 126, 127, 138, 143, 146, 150, 171, 180, 181, 187, 200, 201, 233, 240, 240, 251, 257, 268, 270, 295, 307, 312, 350, 354, 372, 384, 395, 413, 414, 424, 431, 510, 524, 526, 547, 550, 572, 578, 584, 598, 617, 627, 646, 670, 674, 818, 843, 848, 882, 897, 900, 952, 970, 986, 987, 1010, 1021, 1093, 1098, 1112, 1122, 1156, 1174, 1186, 1193, 1231, 1237], "A": [75, 80, 81, 81, 102, 102, 127, 128, 128, 135, 143, 143, 171, 171, 186, 222, 225, 225, 243, 244, 256, 256, 271, 271, 295, 303, 303, 348, 348, 395, 395, 399, 411, 411, 420, 444, 513, 513, 513, 546, 546, 572, 583, 583, 605, 634, 634, 642, 674, 674, 810, 839, 839, 883, 910, 910, 924, 970, 979, 979, 1017, 1017, 1104, 1107, 1107, 1120, 1162, 1167, 1167, 1182, 1264, 1264]}, "dispersion_cm-1": {"(ζ, 0, 0)": {"ζ = 0": [-117, 0, 0, 0, 61, 61, 101, 118, 119, 127, 137, 142, 157, 166, 182, 185, 228, 236, 239, 256, 261, 269, 279, 279, 282, 285, 296, 349, 375, 380, 381, 408, 412, 418, 467, 469, 515, 516, 524, 528, 551, 552, 553, 586, 587, 618, 652, 659, 676, 758, 769, 820, 869, 878, 897, 911, 934, 973, 974, 1020, 1042, 1050, 1058, 1095, 1104, 1114, 1121, 1179, 1194, 1205, 1225, 1231], "ζ = 1/4*": [-110, 49, 57, 78, 88, 106, 114, 116, 121, 136, 142, 151, 164, 166, 177, 183, 205, 223, 231, 234, 243, 250, 277, 282, 289, 295, 308, 348, 369, 375, 378, 397, 408, 433, 467, 469, 515, 516, 517, 541, 551, 553, 555, 584, 587, 613, 655, 659, 677, 757, 768, 818, 875, 877, 894, 912, 931, 973, 978, 1011, 1041, 1052, 1061, 1089, 1101, 1116, 1130, 1181, 1197, 1207, 1220, 1225], "ζ = 1/2": [-104, 57, 85, 98, 107, 115, 123, 132, 132, 139, 139, 156, 159, 170, 181, 187, 199, 200, 220, 229, 236, 255, 280, 280, 282, 294, 310, 347, 361, 366, 377, 393, 407, 441, 465, 471, 515, 516, 516, 548, 551, 557, 561, 578, 584, 610, 656, 660, 678, 758, 766, 818, 877, 884, 889, 912, 928, 973, 986, 999, 1041, 1055, 1065, 1080, 1100, 1118, 1138, 1186, 1203, 1209, 1214, 1214]}, "(ζ, ζ, 0)": {"ζ = 0": [-117, 0, 0, 0, 61, 61, 101, 118, 119, 127, 137, 142, 157, 166, 182, 185, 228, 236, 239, 256, 261, 269, 279, 279, 282, 285, 296, 349, 375, 380, 381, 408, 412, 418, 467, 469, 515, 516, 524, 528, 551, 552, 553, 586, 587, 618, 652, 659, 676, 758, 769, 820, 869, 878, 897, 911, 934, 973, 974, 1020, 1042, 1050, 1058, 1095, 1104, 1114, 1121, 1179, 1194, 1205, 1225, 1231], "ζ = 1/3*": [-103, 82, 82, 87, 106, 106, 111, 123, 123, 130, 140, 140, 168, 173, 173, 194, 212, 212, 232, 241, 260, 260, 269, 269, 287, 287, 296, 346, 364, 370, 370, 398, 398, 442, 468, 468, 515, 515, 516, 552, 554, 554, 558, 581, 581, 609, 658, 658, 678, 762, 762, 818, 882, 882, 889, 921, 921, 973, 991, 991, 1041, 1063, 1066, 1066, 1107, 1107, 1147, 1184, 1206, 1206, 1213, 1213], "ζ = 1/2": [-104, 57, 85, 98, 107, 115, 123, 132, 132, 139, 139, 156, 159, 170, 181, 187, 199, 200, 220, 229, 236, 255, 280, 280, 282, 294, 310, 347, 361, 366, 377, 393, 407, 441, 465, 471, 515, 516, 516, 548, 551, 557, 561, 578, 584, 610, 656, 660, 678, 758, 766, 818, 877, 884, 889, 912, 928, 973, 986, 999, 1041, 1055, 1065, 1080, 1100, 1118, 1138, 1186, 1203, 1209, 1214, 1214]}, "(0, 0, ζ)": {"ζ = 0": [-116, 0, 0, 0, 61, 61, 102, 118, 118, 137, 142, 142, 156, 182, 182, 219, 228, 228, 239, 256, 256, 264, 269, 279, 279, 285, 285, 358, 375, 380, 380, 408, 408, 418, 467, 467, 515, 515, 516, 524, 551, 551, 584, 586, 586, 621, 652, 652, 676, 758, 758, 826, 869, 869, 911, 911, 922, 973, 973, 974, 1050, 1050, 1058, 1095, 1108, 1114, 1114, 1179, 1179, 1225, 1225, 1278], "ζ = 1/4*": [-46, 45, 48, 69, 91, 91, 120, 121, 134, 136, 140, 141, 171, 175, 185, 210, 223, 226, 237, 244, 262, 263, 268, 274, 275, 290, 299, 351, 367, 379, 394, 403, 412, 413, 454, 455, 512, 514, 514, 535, 544, 566, 576, 593, 599, 609, 645, 660, 677, 698, 797, 830, 853, 880, 908, 917, 919, 971, 974, 977, 1025, 1036, 1088, 1097, 1108, 1115, 1136, 1176, 1179, 1195, 1249, 1274], "ζ = 1/2": [75, 80, 81, 81, 102, 102, 127, 128, 128, 135, 143, 143, 171, 171, 186, 222, 225, 225, 243, 244, 256, 256, 271, 271, 295, 303, 303, 348, 348, 395, 395, 399, 411, 411, 420, 444, 513, 513, 513, 546, 546, 572, 583, 583, 605, 634, 634, 642, 674, 674, 810, 839, 839, 883, 910, 910, 924, 970, 979, 979, 1017, 1017, 1104, 1107, 1107, 1120, 1162, 1167, 1167, 1182, 1264, 1264]}}, "density_of_states": {"bin_width_cm-1": 100, "percent_of_modes": [5, 17, 14, 9, 6, 12, 7, 1, 6, 7, 6, 8, 3], "percent_imaginary": 0.8}, "mean_frequency_cm-1": null, "zero_point_energy_meV_per_atom": null, "vibrational_entropy_J_per_K_mol_atoms": null, "isochoric_heat_capacity_J_per_K_mol_atoms": null}, "measured": ["Measured: highest zone-centre phonon 1230 cm⁻¹ (powder, FTIR absorption)."], "structure": {"cell": {"a": 6.623, "c": 6.723}, "sites": [["Ca", "3a", 0.3982, 0, "1/3"], ["B", "3a", 0.8977, 0, "1/3"], ["P", "3b", 0.4186, 0, "5/6"], ["O", "3b", 0.9521, 0, "5/6"], ["O", "6c", 0.1368, 0.6033, 0.3193], ["O", "6c", 0.158, 0.3502, 0.0403]], "relaxed_in": "r²SCAN", "starting_structure": "a calculated one from the Materials Project"}, "ground_state": {"method": "r²SCAN", "program": "our DFT code", "energy_above_hull_meV_per_atom": 0, "magnetic_order": "none"}, "notes_on_the_results": {"notes": ["There are imaginary modes at 3 of the 4 wavevectors that were calculated. The lowest calculated mode is 117i cm⁻¹ at Γ. It has 94% of its kinetic energy on O. O moves furthest. So the crystal would distort at 0 K, unless zero-point motion prevents it. Heat can make such a structure stable, which harmonic phonons can't show.", "The sums over the modes don't count as values, since they need every mode to be real. With every imaginary mode, which is 0.8% of all, taken as a real one of the same size, the sums over the zone give a mean frequency of 548 cm⁻¹, a zero-point energy of 101.8 meV per atom, and at 298 K an entropy of 15.0 and a heat capacity of 15.0 J/(K·mol of atoms). The lowest gap in the spectrum runs from 312 to 345 cm⁻¹."]}, "run_times": {"this_property": ["Our DFT code, r²SCAN single point, 29 runs (24 atoms, 48 k-points): 17 to 28 s each on 4 vCPUs (AMD EPYC), summing to 11 min.", "Our DFT code, r²SCAN single point, 87 runs (48 atoms, 24 k-points): 13 to 27 s each on 16 vCPUs, summing to 27 min.", "Our DFT code, r²SCAN DFPT permittivity and Born charges with their ground state (24 atoms, 48 k-points, further k-points of its own for the field's response): 13 s on 16 vCPUs (AMD EPYC).", "phonopy, phonon spectrum and thermal properties from given force constants (24 atoms): 9 s on 4 vCPUs (AMD EPYC).", "phonopy, phonon density of states from given force constants (24 atoms): 4 s on 4 vCPUs (AMD EPYC).", "phonopy, phonon dispersion from given force constants (24 atoms): 2 s on 4 vCPUs (AMD EPYC).", "Together these used 8.0 vCPU-hours."]}}